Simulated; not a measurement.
{"material": "amorphous SiO₂/largely crystalline HfO₂ with an oxide layer of 50% Al and 50% Lu", "family": "dipole layers between amorphous silica and largely crystalline hafnia", "design": {"dopant": "Al", "codopant": "Lu", "share": 50}, "added_cations_1e14_per_cm2": {"Al": 3.63, "Lu": 3.63}, "method": "Learned potentials made this structure. NEP89 quenched the two films, and PET-MAD relaxed them, and then, with every mass set to 25 u, melted the middle of the stack at 5000 K, held it at 3200 K for 4.5 ps, cooled it to 1400 K in 9 ps and then to 100 K, and relaxed it. r²SCAN at 500 eV (PAW, Γ point, dipole correction) then relaxed it for up to 12 steps, towards 0.12 eV/Å. Atoms tagged 0 stayed where the potentials put them, and those tagged 2 moved as one body. The undoped stacks' and crystalline oxides' values were calculated beforehand in the DFT code, with the same PAW files. A threshold shift is the vacuum step of a blank, which is the same stack with a layer of HfO₂, less this stack's.", "check_against_measurements": "This method missed its check: for six elements, differences between mean shifts were 0.32 V off, where 0.25 was allowed and predicting no change gives 0.44. That supports a large change's direction, and not its size. The other quantities are unchecked. Measured with Al alone, in other stacks: +40 mV for each 10¹⁴/cm² (Suarez-Segovia et al., IEEE Electron Device Letters), and +0.12 V for 0.56 nm of its oxide (Zheng et al., IEEE Transactions on Electron Devices, 2022). No measured shift was compared for Lu.", "limits": "There is no silicon channel, gate metal or fixed charge, and the layer was put at the interface by hand. The potentials have no explicit long-range electrostatics. PET-MAD's energies favour large dipoles more than r²SCAN's do, so it probably exaggerates differences between layers. The slab's free faces can set its gap. The melt's height is fixed by an assumed volume for each oxide, which the added thickness mostly repeats.", "note": "This is one small glass. Its step scatters from glass to glass by 0.6 to 1.2 V, depending on the layer, so only the mean of many is a prediction. A state's shares are as the DFT code divides it among the atoms, and another division would give other shares.", "zero_of_the_shifts": "The blank only adds HfO₂ to HfO₂, which should shift nothing, yet its vacuum step lies 0.26 ± 0.05 V from that of the stack with no layer, for an unknown cause. So the zero of these shifts is unsure by about that much, and those from the blank were mostly more negative than the measured ones. This layer's mean shift is negative from the blank and positive from the stack with no layer, so the calculation doesn't show which way it moves a threshold.", "threshold_shift_of_all_cells_V": {"mean": -0.135, "standard_error": 0.084, "cells": 128, "mean_from_the_stack_with_no_layer": 0.13}, "r2SCAN": {"vacuum_step_hafnia_less_silica_eV": -1.276, "slab_gap_eV": 4.349, "highest_filled_state_shares": {"O": 0.93, "Si": 0.0, "Hf": 0.04, "Al": 0.0, "Lu": 0.03}, "lowest_empty_state_shares": {"O": 0.4, "Si": 0.0, "Hf": 0.6, "Al": 0.0, "Lu": 0.0}, "threshold_shift_V": 0.131, "largest_force_left_eV_per_angstrom": 0.04, "dopants": {"Al": {"effective_coordination_number": 4.17, "oxygen_bond_angstrom": 1.781, "share_of_its_oxygens_on_Si": 0.38, "share_of_its_oxygens_on_Hf": 0.62}, "Lu": {"effective_coordination_number": 5.6, "oxygen_bond_angstrom": 2.217, "share_of_its_oxygens_on_Si": 0.37, "share_of_its_oxygens_on_Hf": 0.58}}, "Si_O_Si_bridges": 43, "oxygens_on_one_Si": 10, "O_O_bonds": 0}, "structure_from_the_learned_potentials": {"cell_angstrom": [10.5, 10.5, 29.0], "elements": "O O O O O O O O O Si O O Si Si O Si Si Si O O O O O O O Si O O O O O Si O O O O O O O O O O Si Si Si O Si O O O Si O O O Si Si O O Si Si Si O Si O Si Si O O Si O Si Si O Hf O O Hf Hf Hf O O Hf Hf O O O O Hf O O O O Hf Hf Hf Hf Hf O O O O Hf Hf O O O Hf O Hf O O O Hf Hf O O Hf O O Hf O Hf O O O Hf Hf O O O O O O Hf O O O O O O O O O O O Al Lu Al Al Lu O O O O O Al O O O Lu O O Lu O", "tags": "01101110110101000101001000100111001000011100110111111101000100000100111121112212122111121122111111222112222212221121222222121221111122122212111111111111111111111111", "positions_angstrom": [[2.528, 2.356, 7.952], [2.075, 7.693, 11.359], [9.654, 0.783, 10.718], [9.384, 2.866, 5.679], [1.328, 2.269, 10.27], [1.442, 6.672, 13.841], [0.131, 9.815, 15.808], [5.701, 1.542, 8.337], [3.923, 2.1, 10.406], [2.278, 8.437, 9.887], [9.777, 0.232, 5.948], [0.852, 4.481, 14.682], [1.121, 2.605, 8.726], [9.385, 1.963, 11.854], [4.651, 5.591, 5.409], [5.046, 5.304, 8.563], [5.757, 1.38, 6.724], [9.932, 9.832, 9.959], [10.267, 6.33, 7.764], [10.124, 5.366, 12.516], [6.161, 8.542, 8.066], [0.676, 4.146, 8.569], [2.656, 8.955, 13.679], [8.3, 8.687, 6.397], [2.06, 7.514, 8.55], [2.782, 2.344, 6.333], [2.361, 0.738, 12.16], [6.246, 7.569, 5.623], [6.214, 5.723, 7.531], [9.046, 8.664, 10.722], [1.056, 9.538, 9.937], [0.069, 5.751, 13.987], [2.756, 3.814, 5.645], [6.211, 10.37, 6.25], [6.457, 2.019, 10.779], [10.495, 1.789, 7.884], [9.468, 9.701, 8.403], [2.093, 6.323, 6.24], [4.251, 1.66, 6.111], [3.863, 8.923, 9.724], [8.9, 3.49, 11.388], [7.895, 6.388, 11.771], [6.706, 8.83, 6.569], [8.045, 3.649, 6.265], [1.594, 8.034, 12.871], [6.377, 8.367, 10.657], [3.29, 5.213, 6.228], [8.113, 1.439, 12.689], [0.063, 2.051, 12.999], [4.866, 6.596, 9.501], [2.586, 2.086, 11.336], [5.479, 3.998, 9.403], [6.176, 3.178, 13.194], [7.61, 8.817, 12.92], [1.117, 7.121, 7.278], [6.561, 1.841, 12.381], [1.428, 1.684, 5.684], [7.371, 4.934, 5.437], [9.78, 4.975, 8.53], [8.943, 5.14, 11.433], [6.162, 5.963, 5.926], [6.855, 2.518, 6.288], [9.676, 9.382, 6.832], [8.59, 4.231, 7.705], [10.389, 1.69, 6.252], [5.313, 8.161, 9.436], [3.717, 4.89, 7.758], [0.492, 8.458, 6.587], [6.477, 9.805, 13.726], [9.306, 5.525, 9.937], [5.334, 2.402, 9.686], [7.743, 8.02, 11.461], [3.604, 9.004, 23.591], [3.665, 4.045, 18.376], [10.432, 2.707, 19.354], [4.788, 2.443, 17.744], [1.855, 2.603, 23.161], [1.856, 7.852, 23.158], [2.483, 5.673, 15.759], [7.107, 6.563, 23.527], [2.212, 2.878, 17.614], [3.604, 5.188, 22.06], [5.356, 7.851, 23.159], [7.191, 2.64, 18.949], [5.419, 5.115, 18.079], [2.008, 1.915, 14.874], [7.175, 5.219, 19.902], [0.109, 10.438, 22.06], [1.714, 8.346, 18.199], [2.27, 5.61, 17.713], [0.103, 3.754, 23.584], [5.354, 9.318, 21.771], [1.681, 1.781, 19.416], [5.354, 1.425, 19.469], [5.375, 6.732, 19.422], [0.182, 9.713, 17.85], [5.76, 3.939, 14.989], [3.635, 7.88, 19.757], [0.106, 6.564, 23.527], [3.607, 1.314, 23.533], [1.856, 4.067, 21.769], [3.654, 9.309, 18.264], [3.317, 1.59, 16.356], [8.858, 9.322, 21.767], [1.858, 1.341, 21.579], [8.859, 6.593, 21.573], [8.855, 2.601, 23.154], [0.106, 9.005, 23.585], [8.847, 1.5, 19.47], [7.103, 3.752, 23.58], [5.352, 1.339, 21.573], [7.107, 1.312, 23.524], [8.787, 6.546, 19.42], [1.952, 6.725, 19.438], [5.355, 6.59, 21.576], [7.12, 7.743, 19.686], [5.354, 2.602, 23.154], [8.855, 4.07, 21.766], [8.861, 1.342, 21.571], [0.105, 5.187, 22.059], [1.858, 6.589, 21.576], [7.106, 10.436, 22.058], [0.118, 0.169, 19.805], [3.606, 3.755, 23.587], [3.498, 10.029, 16.157], [7.104, 5.187, 22.059], [3.606, 10.437, 22.064], [0.15, 5.817, 19.868], [5.26, 8.082, 17.902], [8.753, 0.383, 17.756], [3.548, 5.406, 19.936], [3.78, 0.09, 19.851], [1.858, 9.316, 21.767], [8.857, 7.854, 23.155], [3.472, 7.252, 15.69], [3.605, 6.562, 23.531], [0.106, 1.313, 23.531], [5.353, 4.069, 21.764], [3.836, 4.31, 15.659], [7.106, 9.003, 23.584], [7.108, 0.233, 19.974], [7.891, 8.048, 16.308], [8.247, 5.57, 17.615], [9.471, 8.239, 18.543], [7.435, 10.417, 14.917], [1.392, 3.065, 13.682], [7.246, 9.125, 18.131], [7.962, 6.329, 16.011], [3.856, 8.772, 14.976], [9.064, 8.87, 14.772], [5.588, 0.107, 17.878], [5.035, 1.859, 15.306], [2.492, 3.351, 12.377], [5.809, 0.46, 12.81], [1.981, 0.421, 17.914], [7.037, 4.287, 18.159], [5.397, 8.815, 14.287], [3.525, 2.716, 19.887], [6.727, 5.627, 15.032], [6.707, 1.32, 16.476], [0.193, 8.84, 13.082], [9.495, 6.483, 14.927], [1.27, 0.17, 13.835], [7.042, 3.406, 16.446]]}, "structure_after_r2SCAN": {"cell_angstrom": [10.5, 10.5, 29.0], "elements": "O O O O O O O O O Si O O Si Si O Si Si Si O O O O O O O Si O O O O O Si O O O O O O O O O O Si Si Si O Si O O O Si O O O Si Si O O Si Si Si O Si O Si Si O O Si O Si Si O Hf O O Hf Hf Hf O O Hf Hf O O O O Hf O O O O Hf Hf Hf Hf Hf O O O O Hf Hf O O O Hf O Hf O O O Hf Hf O O Hf O O Hf O Hf O O O Hf Hf O O O O O O Hf O O O O O O O O O O O Al Lu Al Al Lu O O O O O Al O O O Lu O O Lu O", "tags": "01101110110101000101001000100111001000011100110111111101000100000100111121112212122111121122111111222112222212221121222222121221111122122212111111111111111111111111", "positions_angstrom": [[2.528, 2.356, 7.952], [2.182, 7.526, 11.266], [9.685, 0.656, 10.73], [9.384, 2.866, 5.679], [1.343, 2.226, 10.258], [1.629, 6.437, 13.725], [0.327, 9.548, 15.666], [5.701, 1.542, 8.337], [3.966, 2.066, 10.367], [2.338, 8.401, 9.875], [9.777, 0.232, 5.948], [0.996, 4.272, 14.626], [1.121, 2.605, 8.726], [9.46, 1.853, 11.848], [4.651, 5.591, 5.409], [5.046, 5.304, 8.563], [5.757, 1.38, 6.724], [9.979, 9.734, 9.946], [10.267, 6.33, 7.764], [10.254, 5.228, 12.436], [6.161, 8.542, 8.066], [0.676, 4.146, 8.569], [2.792, 8.747, 13.567], [8.3, 8.687, 6.397], [2.06, 7.514, 8.55], [2.782, 2.344, 6.333], [2.438, 0.608, 12.048], [6.246, 7.569, 5.623], [6.214, 5.723, 7.531], [9.139, 8.492, 10.629], [1.103, 9.479, 9.95], [0.248, 5.545, 13.902], [2.756, 3.814, 5.645], [6.211, 10.37, 6.25], [6.528, 1.942, 10.714], [10.495, 1.789, 7.884], [9.468, 9.701, 8.403], [2.093, 6.323, 6.24], [4.251, 1.66, 6.111], [3.91, 8.922, 9.721], [8.993, 3.377, 11.354], [7.967, 6.268, 11.794], [6.706, 8.83, 6.569], [8.045, 3.649, 6.265], [1.725, 7.813, 12.786], [6.46, 8.254, 10.628], [3.29, 5.213, 6.228], [8.176, 1.382, 12.687], [0.146, 1.886, 12.986], [4.853, 6.591, 9.496], [2.634, 1.996, 11.282], [5.499, 3.999, 9.404], [6.184, 3.051, 13.075], [7.788, 8.715, 12.812], [1.117, 7.121, 7.278], [6.627, 1.713, 12.308], [1.428, 1.684, 5.684], [7.371, 4.934, 5.437], [9.78, 4.975, 8.53], [9.007, 5.023, 11.428], [6.162, 5.963, 5.926], [6.855, 2.518, 6.288], [9.676, 9.382, 6.832], [8.59, 4.231, 7.705], [10.389, 1.69, 6.252], [5.347, 8.139, 9.44], [3.717, 4.89, 7.758], [0.492, 8.458, 6.587], [6.617, 9.639, 13.608], [9.296, 5.475, 9.938], [5.378, 2.399, 9.679], [7.841, 7.878, 11.392], [3.877, 8.637, 23.418], [3.914, 3.725, 18.213], [10.702, 2.356, 19.221], [5.041, 2.123, 17.589], [2.128, 2.237, 22.988], [2.129, 7.486, 22.985], [2.683, 5.407, 15.63], [7.38, 6.196, 23.354], [2.458, 2.545, 17.49], [3.877, 4.822, 21.887], [5.628, 7.485, 22.986], [7.45, 2.296, 18.752], [5.682, 4.783, 17.911], [2.176, 1.65, 14.792], [7.456, 4.856, 19.723], [0.382, 10.072, 21.887], [1.961, 8.014, 18.035], [2.512, 5.291, 17.571], [0.376, 3.387, 23.411], [5.627, 8.952, 21.598], [1.956, 1.436, 19.266], [5.593, 1.096, 19.314], [5.63, 6.395, 19.256], [0.434, 9.387, 17.698], [5.94, 3.703, 14.923], [3.891, 7.548, 19.593], [0.379, 6.198, 23.354], [3.879, 0.947, 23.36], [2.129, 3.701, 21.596], [3.908, 8.971, 18.101], [3.558, 1.274, 16.209], [9.13, 8.956, 21.594], [2.13, 0.974, 21.406], [9.131, 6.227, 21.4], [9.128, 2.235, 22.98], [0.379, 8.639, 23.412], [9.111, 1.166, 19.307], [7.375, 3.385, 23.407], [5.625, 0.973, 21.4], [7.379, 0.946, 23.351], [9.059, 6.212, 19.252], [2.206, 6.398, 19.279], [5.628, 6.224, 21.402], [7.382, 7.387, 19.541], [5.626, 2.236, 22.981], [9.128, 3.704, 21.593], [9.134, 0.976, 21.398], [0.378, 4.821, 21.886], [2.131, 6.223, 21.402], [7.378, 10.069, 21.885], [0.373, -0.183, 19.634], [3.878, 3.388, 23.413], [3.749, 9.73, 16.003], [7.377, 4.821, 21.885], [3.878, 10.07, 21.891], [0.414, 5.478, 19.701], [5.517, 7.744, 17.75], [9.002, 0.063, 17.598], [3.809, 5.075, 19.767], [4.024, -0.247, 19.691], [2.131, 8.95, 21.594], [9.13, 7.488, 22.982], [3.677, 6.978, 15.529], [3.878, 6.196, 23.357], [0.378, 0.946, 23.357], [5.626, 3.702, 21.591], [4.017, 4.031, 15.576], [7.379, 8.637, 23.411], [7.376, -0.105, 19.808], [8.057, 7.779, 16.18], [8.506, 5.267, 17.449], [9.725, 7.906, 18.374], [7.578, 10.187, 14.818], [1.511, 2.836, 13.67], [7.487, 8.812, 18.019], [8.159, 6.067, 15.887], [4.041, 8.494, 14.804], [9.204, 8.638, 14.666], [5.816, -0.218, 17.737], [5.274, 1.585, 15.184], [2.556, 3.222, 12.36], [5.934, 0.292, 12.7], [2.242, 0.087, 17.761], [7.308, 3.974, 18.004], [5.554, 8.574, 14.061], [3.808, 2.39, 19.738], [6.925, 5.376, 14.909], [6.962, 1.072, 16.406], [0.32, 8.596, 12.991], [9.69, 6.281, 14.846], [1.394, -0.048, 13.728], [7.296, 3.143, 16.301]]}, "run_times": ["melt and quench of 2 cells with the learned potential PET-MAD, 64 runs (164 atoms): 1,995 to 9,779 s each on 4 vCPUs (AMD EPYC, Intel Xeon).", "r²SCAN relaxation, 128 runs (164 atoms): 112 to 1,323 s each on 16 vCPUs (AMD EPYC, Intel Xeon).", "HSE06 single point, 4 runs (164 atoms): 465 to 847 s each on 16 vCPUs (AMD EPYC, Intel Xeon)."]}